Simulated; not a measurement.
{"formula": "CoNi6Rh2", "space_group": "C2/m", "property": "Bader charges", "method": {"name": "r²SCAN, with Bader's analysis of the density", "program": "our DFT code", "known_error": "In our tests on over 100 crystals, our DFT code's and VASP's mean charges of an element differed by 0.01 e in the median, and by about 0.3 e at most, in perchlorates, where our DFT code's match a calculation with all the electrons."}, "notes": ["Sites are numbered by element in the order of the structure's list, and are given only where an element's atoms differ by 0.05 e or more.", "A Bader charge is not an oxidation state: in a salt it's usually smaller, and in an alloy it also counts how the atoms share the space.", "Our own script averages the atoms' charges, and gives any maximum of the density on a bond between two like atoms of a non-metal or metalloid to those atoms.", "Electrons between the atoms, as in an electride, count as an atom's unless the density has a maximum there.", "The remaining notes are on the crystal's structure and ground state.", "r²SCAN puts the magnetic metals Cr, Fe and Co too low in energy beside many of their compounds, so one that has been made can seem unstable, most of all where that element is among its competing phases.", "r²SCAN can give a metal moments that are too large, or that the real one lacks, and can choose the wrong order."], "values": {"mean_charges_e": {"Co": 0.23, "Ni": 0.04, "Rh": -0.22}, "charges_of_unlike_sites_e": {"Ni1": 0.08, "Ni2": -0.01, "Ni3": 0.04}, "mean_basin_volumes_Å3": {"Co": 10.6, "Ni": 10.7, "Rh": 14.1}}, "structure": {"cell": {"a": 8.084, "b": 3.557, "c": 7.587, "beta": 109.65}, "sites": [["Co", "2a", 0, 0, 0], ["Ni", "4i", 0.0049, 0, 0.6801], ["Ni", "4i", 0.3298, 0, 0.1057], ["Ni", "4i", 0.3418, 0, 0.7887], ["Rh", "4i", 0.3331, 0, 0.4391]], "relaxed_in": "r²SCAN", "starting_structure": "a calculated one from the Alexandria database"}, "ground_state": {"method": "r²SCAN", "program": "our DFT code", "energy_above_hull_meV_per_atom": 24, "magnetic_order": "ferromagnetic"}, "run_times": {"this_property": ["Our DFT code, r²SCAN single point with Bader charges (9 atoms, 864 k-points, spin-polarised): 86 s on 16 vCPUs (AMD EPYC)."]}}